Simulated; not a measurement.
{"formula": "SrGa2O4", "space_group": "P2_1/c", "property": "point defect", "of": {"defect": "interstitial H"}, "method": {"name": "r²SCAN supercell at one k-point, searched from several starting structures in PBEsol, corrected for its size, and set against HSE06's band edges, with the energies of the states that are stable or nearly so from a larger supercell of 224 atoms", "program": "VASP 6.6.1, with our DFT code for the band edges and the permittivity, and pydefect 0.10.1 for the correction", "known_error": "Hydrogen's levels were 0.07 eV from measured ones on average in eight semiconductors, though in wide gaps it came out deep where a shallow state is also seen; formation energies were 0.5 eV off for Schottky and Frenkel pairs, nearly all in halides, and a like calculation of neutral oxygen vacancies was 0.8 eV off; those tests had no larger supercell."}, "notes": ["Charges from +1 to −1 were calculated, in a supercell of 112 atoms whose images lie 12.0 Å apart. There, at one mean-value k-point, away from Γ, VASP relaxed 46 defect structures with PBEsol, and then, with r²SCAN, the best at each charge that the defect held. A relaxation stops, often at its first step in the second functional, once it is predicted to gain under 4 meV more in the first or 8 meV in the second, and that gain is counted. One that runs out of steps may have up to 50 meV left. The size correction (after Kumagai and Oba) uses a static permittivity of 8.9 to 13.2 by axis.", "Only its likeliest places were calculated, so a lower one may have been missed. Only the nearest neighbours are listed, so longer bonds may be left out. HSE06 often makes so wide a gap too narrow, by a few tenths of an eV or, in the widest, by over 2 eV, so levels may lie further from one edge or both than is given, and one just inside the true gap may be missed. The edges' error also passes into the formation energies of charged states, and of those with a shallow or localised carrier.", "The remaining notes are on the crystal's structure and ground state.", "The gap in r²SCAN is typically 20 to 30% too narrow, by our tests."], "values": {"host_band_gap_eV": 4.53, "stable_charges": [1, -1], "transition_levels": [{"charges": "+1/-1", "above_valence_band_eV": 3.83, "below_conduction_band_eV": 0.7}], "formation_energy_with_fermi_level_at_valence_band_top_eV": {"+1": -2.19, "-1": 5.48}, "formation_energy_with_fermi_level_in_mid_gap_eV": 0.08, "growth_for_these_energies": {"favours_the_defect": "most", "chemical_potentials_from_elements_at_0_K_eV": {"H": -0.71}, "in_equilibrium_with": ["H₂ gas at 1000 K and 1 bar"]}}, "structure": {"cell": {"a": 8.119, "b": 10.752, "c": 12.002, "beta": 131.05}, "sites": [["Sr", "4e", 0.2035, 0.1532, 0.1994], ["Sr", "4e", 0.2208, 0.6089, 0.2256], ["Ga", "4e", 0.1683, 0.1144, 0.905], ["Ga", "4e", 0.2585, 0.6142, 0.9296], ["Ga", "4e", 0.3486, 0.1371, 0.5677], ["Ga", "4e", 0.4025, 0.6348, 0.593], ["O", "4e", 0.0829, 0.5353, 0.7498], ["O", "4e", 0.1056, 0.2413, 0.4542], ["O", "4e", 0.1852, 0.7164, 0.4163], ["O", "4e", 0.2449, 0.5197, 0.0524], ["O", "4e", 0.3165, 0.0266, 0.0794], ["O", "4e", 0.3144, 0.1165, 0.8355], ["O", "4e", 0.4524, 0.135, 0.472], ["O", "4e", 0.4637, 0.7176, 0.7516]], "relaxed_in": "r²SCAN", "starting_structure": "a calculated one from the Materials Project"}, "ground_state": {"method": "r²SCAN", "program": "our DFT code", "energy_above_hull_meV_per_atom": 0, "magnetic_order": "none"}, "notes_on_the_results": {"notes": ["Aligned by the mean electrostatic potential, HSE06's valence-band top lies 0.80 eV below r²SCAN's, and its conduction-band bottom 0.33 eV above r²SCAN's, whose gap is 3.39 eV with the supercell's settings. Unless it is said below, a deep level stays put while those edges move, so its depth changes by that edge's shift.", "With r²SCAN, VASP also relaxed the states that are stable or nearly so in a larger supercell, of 224 atoms whose images lie 16.1 Å apart, and corrected them likewise. That changed their energies by +0.02 eV at +1, 0.00 eV at 0 and −0.02 eV at −1. The results include those changes, while the structures and any other state's energy are the first cell's. Counting from the valence-band top, the first cell alone gave (+1/−1) at 3.85 eV.", "The level (+1/−1) takes more than one electron at once (negative U), and there the charge 0 lies 0.65 eV higher by a hydrogen-like estimate.", "At a charge of +1, it has 2 O at 1.17 to 1.23 Å. At a charge of −1, it has 2 Ga at 1.71 to 2.19 Å and 1 Sr at 2.29 Å.", "H₂ is taken as no richer than at 1000 K and 1 bar, and all else is at 0 K. Steam and hydrogen's other gaseous compounds are counted only as solids at 0 K, so in a crystal that hydrogen reduces easily the true formation energy is higher. With the Fermi level less than 2.19 eV above the valence-band top its energy is below zero, so it would form until it had pushed the Fermi level back."]}, "run_times": {"this_property": ["Our DFT code, r²SCAN single point (56 atoms, 16 k-points): 11 s on 16 vCPUs (AMD EPYC).", "Our DFT code, HSE06 single point with band energies (56 atoms, 8 k-points, bands at 5 k-points): 5.8 min on 32 vCPUs (AMD EPYC).", "Our DFT code, r²SCAN single point with band energies (56 atoms, 36 k-points, bands at 4 k-points): 20 s on 16 vCPUs (AMD EPYC).", "Our DFT code, r²SCAN DFPT Γ-point phonons, permittivity and Born charges with their ground state (56 atoms, 16 k-points, further k-points of its own for the field's response): 9.4 min on 16 vCPUs (AMD EPYC).", "pydefect, finite-size charge corrections, 48 runs: 2 to 4 s each on 4 vCPUs, summing to 2.1 min.", "Its runs, timed or not, include those on the perfect crystal, and any on an element, but not those behind its hull of competing phases."]}}